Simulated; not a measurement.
{"formula": "GdHTe", "space_group": "P-6m2", "property": "electric field gradients and quadrupole couplings", "method": {"name": "r²SCAN", "program": "dft", "known_error": "In our tests on 74 crystals, none a known magnet or with a U, 83 quadrupole couplings lay typically 10% from the measured ones, but small ones can be far off, and in four salts with nearly degenerate d orbitals Fe's Mössbauer splittings were mostly 1.6 to 3 times too large."}, "notes": ["The gradients are for atoms at rest. Vzz is the tensor's principal value of largest size. A coupling is the size of eQVzz/h, for the isotope's tabulated quadrupole moment Q (Stone, IAEA, INDC(NDS)-0833, 2021).", "Spin–orbit coupling is left out, which can move the gradients at and beside Gd and Te. In our tests it moved some heavy elements' by next to nothing, and Bi's in Bi₂Se₃ by over half.", "The gradient at Gd is less sure than the known error says: in our tests on three metals, Gd's was 0.4 to 1.6 times the measured one.", "The gradients are those of the magnetic state, whose order, uneven filling of the orbitals or slight distortion can give a site a gradient or an asymmetry that the structure's symmetry forbids. Where it makes a site's atoms differ, the largest is given. An NQR line leaves out the hyperfine field of that order, which would split it.", "Our tests had no ²H.", "The remaining notes are on the crystal's structure and ground state.", "The gap in r²SCAN is typically 20 to 30% too narrow, by our tests.", "With spin–orbit coupling a gap in r²SCAN is usually too narrow, so it needn't be nearer the real one than the gap without.", "r²SCAN can choose the wrong magnetic order, or give one to a crystal that really has none."], "values": {"sites": {"Gd": {"Vzz_1e21_V_per_m2": 4.73, "asymmetry": 0.0, "Vzz_axis": "along c", "isotope": "155Gd", "quadrupole_coupling_size_MHz": 145, "highest_NQR_line_MHz": 72.6}, "H": {"Vzz_1e21_V_per_m2": -0.36, "asymmetry": 0.0, "isotope": "2H", "quadrupole_coupling_size_MHz": 0.025, "highest_NQR_line_MHz": 0.019}, "Te": {"Vzz_1e21_V_per_m2": 8.22, "asymmetry": 0.0}}}, "structure": {"cell": {"a": 4.044, "c": 4.265}, "sites": [["Gd", "1a", 0, 0, 0], ["H", "1c", "1/3", "2/3", 0], ["Te", "1f", "2/3", "1/3", 0.5]], "relaxed_in": "r²SCAN", "starting_structure": "a calculated one, made by putting other elements into a structure from the Materials Project or the Crystallography Open Database and relaxing it with the learned potential PET-OMat"}, "ground_state": {"method": "r²SCAN", "program": "dft", "energy_above_hull_meV_per_atom": 0, "magnetic_order": "antiferromagnetic"}, "run_times": {"this_property": ["r²SCAN single point with electric field gradients (6 atoms, 405 k-points, spin-polarised): 12 s on 4 vCPUs (AMD EPYC)."]}}